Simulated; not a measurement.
{"formula": "V11W2", "space_group": "R-3m", "property": "magnetic ground state among collinear orders", "method": {"name": "r²SCAN", "program": "dft", "known_error": "On metals of V to Ni other than oxides and halides in our tests, it told rightly whether a magnet has a net moment or is an antiferromagnet in 82 of 96, made strong magnets' net moments 14% too large on average, and gave moments to 13 of 22 that have no magnetic order. Its competing phases and elements may have used any of our builds. Put on one zero, their energies agreed within 0.13 meV per atom in nine of ten, but about one magnetic run in fifty ended in another state."}, "notes": ["The moments are spins alone, and a site's is that within a sphere whose radius is about 0.4 of its atom's shortest bond.", "A label such as V1 counts that element's sites, in the structure's order.", "The values with spin–orbit coupling rest on a further run, with no atom moved and the spins started along c. All the others leave it out.", "The polarisation is averaged over about 0.1 eV.", "Moments that are too large can reverse the polarisation's sign, as they do in iron.", "In our tests r²SCAN made most magnetic metals' net moments too large, a few by over half. A weak moment can be several times too large, and even a large one may not be real."], "caution": "Some of these results are doubtful; see the notes after them.", "values": {"magnetic_order": "ferrimagnetic", "kind_of_order_is_decided_in_this_method": false, "net_moment_μB_per_formula_unit": 0.37, "magnetisation_T": 0.023, "site_moments_μB": {"V1": -0.09, "V2": -1.27, "V3": 1.01, "V4": 0.12, "W": -0.06}, "spin_polarisation_at_fermi_level_percent": 0, "with_spin_orbit": {"sizes_of_spin_moments_μB": {"V": {"from": 0.07, "to": 1.29}}, "net_spin_moment_μB_per_formula_unit": 0.32}, "without_it_on_the_same_k_points": {"sizes_of_spin_moments_μB": {"V": {"from": 0.07, "to": 1.29}}, "net_spin_moment_μB_per_formula_unit": 0.32}, "list_of_orders": [{"order": "the ground state's order (spins opposed in none of the V2–V2 pairs at 2.82 Å, all of the V2–V3 pairs at 3.03 Å and none of the V3–V3 pairs at 7.12 Å)", "energy_meV_per_magnetic_atom": 0}, {"order": "spins opposed in none of the V2–V2 pairs at 2.82 Å, all of the V2–V3 pairs at 3.03 Å and all of the V3–V3 pairs at 7.12 Å", "energy_meV_per_magnetic_atom": 3.5}, {"order": "spins opposed in 2/3 of the V2–V2 pairs at 2.82 Å, 2/3 of the V2–V3 pairs at 3.03 Å and 2/3 of the V3–V3 pairs at 7.12 Å (0.7 μB on V)", "energy_meV_per_magnetic_atom": 35}]}, "structure": {"cell": {"a": 4.885, "c": 26.453}, "sites": [["V", "3a", 0, 0, 0], ["V", "6c", 0, 0, 0.1678], ["V", "6c", 0, 0, 0.457], ["V", "18h", 0.1653, 0.8347, 0.7435], ["W", "6c", 0, 0, 0.3518]], "relaxed_in": "r²SCAN", "starting_structure": "a calculated one from the Open Quantum Materials Database"}, "ground_state": {"method": "r²SCAN", "program": "dft", "energy_above_hull_meV_per_atom": 56}, "notes_on_the_results": {"notes": ["By their coarse meshes of k-points, the list's energies can be several meV off.", "The magnetic order is undecided, since the lowest states are too close to rank with confidence. One of them has opposed spins and no net moment, and the values are for another. Spins are parallel out to 2.82 Å, and opposed in all of the V2–V3 pairs at 3.03 Å and in all at 3.05 Å.", "This is the lowest state found from 13 collinear starts. The list's distances and energies, per magnetic atom, are from rougher runs with fewer k-points, on the structure relaxed from parallel spins. Some spins of a parallel start turned over by themselves, so there is no relaxed parallel state to compare with. The list leaves out the state without moments, which lies at +65. The atoms that count as magnetic here are 4/11 of the V."]}}